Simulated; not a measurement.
{"step": "Si3H8* → SiH3SiHSiH3* + H*", "covered_by": "Si*, 16 in the cell, or 13.7 a nm²", "face": "CoSi(100)", "about": "Part of a network of reactions for the thermal atomic layer deposition of CoSi on itself. The slab was cut from the crystal at rev-vdW-DF2's lattice (a = 4.419 Å), and is 7.5 Å thick, with its lowest 50% of atoms held and Co and Si outermost. In rev-vdW-DF2 it had the lowest surface energy, by only 1 to 3%, of 29 endings of 6 low-index faces that aren't polar, each in its smallest cell, at chemical potentials midway between those of the film's equilibria with its two neighbouring solids. In rev-vdW-DF2's tests of this slab with Cl, CO and an adatom, a finer k-mesh than the energies' moved an energy of adsorption by up to 0.008 eV (0.5%), a wider cell (where the site was the same) by 0.005 eV (0.3%), and more held layers by 0.01 eV (0.7%), where the percentages are of those energies' mean size. The clean slab has no moment in rev-vdW-DF2, but r²SCAN+rVV10 has a magnetic state that is 20 meV an atom lower, which isn't used.", "method": "Plane-wave PAW DFT in our DFT code. rev-vdW-DF2 made the structures and vibrations, from starts that learned potentials proposed, and r²SCAN+rVV10, optB88-vdW and RPBE are single points on those structures. optB88-vdW is close kin to rev-vdW-DF2, so their agreement shows little. RPBE has no dispersion, so it binds large fragments too weakly, to the slab and to each other. A star marks what is adsorbed. Energies are electronic, with no zero-point energy unless they say so. PET-MAD ran with D3 dispersion. The slab is Co48Si48, with its lowest 48 atoms held, in a cell of 1.17 nm² by 27.5 Å, with a dipole correction. Its k-mesh is 2×2 shifted for structures and 3×3 for energies, which are extrapolated from a Gaussian smearing of 0.2 eV. Each energy had a search for lower electronic states. rev-vdW-DF2's also tested for a magnet, and the other methods have spin only where it found one. In a bond or a structure the slab's atoms are marked (s) and the layer's (l), and z is from the slab's highest atom under the layer alone. Atoms count as bonded within 1.22 times the sum of their covalent radii plus 0.1 Å, and hollows of different stacking aren't told apart. Wavenumbers are with the slab held still, so by the reduced mass the stretch of a bond to one of its atoms is too low, by up to about half where that atom is much the lighter. The layer is held still too, so the stretch of a heavy atom's bond to one of its light atoms can be several times too low. The layer serves as the surface. Its atoms stay near their places in the lowest arrangement found in which all touch the slab, and none of the slab's moves by over about 1.8 Å. Each energy is taken against that layer alone. Whatever the equation names is added to the whole layer. Whether such a layer would form, or last at a process's temperature, isn't tested here. Each reactant and product is at its lowest found, in a cell of its own with the whole layer. But Si3H8* was sought by landing the free molecule, so a lower form may lie behind a barrier. A path may pass through such a form, and the values still count from the given one.", "the_layer_alone_in_rev-vdW-DF2": {"copies_by_their_bonds": {"Si to 1 Co and 1 Si": 6, "Si to 2 Co and 1 Si": 3, "Si to 1 Co": 2, "Si to 2 Co and 2 Si": 2, "Si to 1 Si": 2, "Si to 2 Co and 3 Si": 1}, "contacts_of_bonding_length_between_copies": {"Si–Si": 22}}, "search": "The learned potential PET-MAD began 18 scans and 40 guesses with the bonds half made, and refined the lowest. DFT tried 3 of its lowest paths, and a lower one may exist. Moves between sites are taken to be faster than the step.", "known_errors": ["Against 15 barriers of small molecules on Ru, Rh, Ir and NiAl, derived from measurements (three are those of functionals that match molecular beams, one of them RPBE), the mean absolute error was 0.41 eV (46% of the mean size) in rev-vdW-DF2, 0.50 (55%) in r²SCAN+rVV10, 0.35 (39%) in optB88-vdW and 0.16 (18%) in RPBE. On average rev-vdW-DF2 put the 7 from the gas 0.56 eV (77%) too low, the 5 splittings on the surface 0.29 eV (31%) too low and the 3 recombinations 0.28 eV (22%) too high. In rev-vdW-DF2, 29 differences between them of over 0.2 eV (0.87 on average) were 58% off, and 86% had the right sign. So rev-vdW-DF2 missed our pass mark (0.2 eV and 25%, with differences under 50% off and 85% right in sign). RPBE met it. Trends between faces are barely tested. No measured case had a halogen, a precursor or a large ligand, or was on Mo or a silicide.", "That check is of clean faces. Among spectators only two values were checked, water's binding among O on Ru and CO's barrier to burning among O on Rh (with 0.44 of a layer, against the measured 0.5), and the mean absolute error was 0.18 eV (20% of the mean size) in rev-vdW-DF2, 0.33 (37%) in r²SCAN+rVV10, 0.18 (21%) in optB88-vdW and 0.27 (30%) in RPBE. These are too few for a pass.", "A lower arrangement may exist. A fragment that is no step's reactant has seldom had such a start.", "Of 161 random states and tops on covered faces, a search twice as long from another seed found one lower by over 0.1 eV for 29 (18%), by 1.12 eV at most, and only a higher one for 25. It found one for 1 of the 2 that had none.", "In 14 random cases with no spin in the narrower cells, VASP's r²SCAN+rVV10 gave the saddles' heights over their two ends within 0.008 eV of this program's on average (1.0% of their mean size), and 0.04 eV at worst."], "outcome": "The top is a saddle that was converged on DFT's forces, with a negative curvature along its mode. DFT relaxations from its two sides gave the structures before and after it. Those could stop at 0.05 eV/Å, so either may be a shelf and no true minimum.", "top_above_the_reactants_eV": {"covered": {"rev-vdW-DF2": 0.43, "r²SCAN+rVV10": 0.45, "optB88-vdW": 0.52, "RPBE": 0.55, "range": "0.12 eV, 25% of their mean size (0.09 eV without RPBE)"}, "clean": {"rev-vdW-DF2": 0.29, "r²SCAN+rVV10": 0.31, "optB88-vdW": 0.31, "RPBE": 0.31}}, "top_above_the_free_molecule_eV": {"covered": {"rev-vdW-DF2": -0.15, "r²SCAN+rVV10": -0.11, "optB88-vdW": -0.16, "RPBE": 0.84, "range": "1.00 eV, 317% of their mean size (0.05 eV without RPBE)", "signs": "differ, but only by RPBE's"}, "clean": {"rev-vdW-DF2": -3.18, "r²SCAN+rVV10": -3.7, "optB88-vdW": -2.84, "RPBE": -1.79}}, "top_above_the_products_eV": {"covered": {"rev-vdW-DF2": 1.52, "r²SCAN+rVV10": 1.61, "optB88-vdW": 1.64, "RPBE": 1.91, "range": "0.39 eV, 23% of their mean size (0.12 eV without RPBE)"}, "clean": {"rev-vdW-DF2": 0.7, "r²SCAN+rVV10": 0.73, "optB88-vdW": 0.62, "RPBE": 0.69}}, "reaction_energy_eV": {"covered": {"rev-vdW-DF2": -1.09, "r²SCAN+rVV10": -1.16, "optB88-vdW": -1.12, "RPBE": -1.36, "range": "0.27 eV, 23% of their mean size (0.07 eV without RPBE)", "signs": "agree"}, "clean": {"rev-vdW-DF2": -0.41, "r²SCAN+rVV10": -0.42, "optB88-vdW": -0.3, "RPBE": -0.38}}, "rise_of_the_top_from_the_clean_face_eV": {"rev-vdW-DF2": 3.03, "r²SCAN+rVV10": 3.59, "optB88-vdW": 2.68, "RPBE": 2.63, "range": "0.96 eV, 32% of their mean size (0.91 eV without RPBE)", "signs": "agree"}, "rates": {"about": "By transition-state theory, at kT/h over the highest in free energy of the top and the two sides, with no tunnelling, diffusion or count of equivalent paths. Where two fragments meet, a constant is per site, and is to be multiplied by both coverages. The adsorbate's atoms vibrate harmonically on a rigid slab, with imaginary modes and those under 50 cm⁻¹ raised to that, which understates the entropy of what is loosely bound. They leave out the layer's own vibrations and the entropy of its arrangements.", "°C": [200, 300, 400], "forward": {"rev-vdW-DF2_zero_point_change_to_the_top_eV": -0.08, "rev-vdW-DF2_prefactor_over_the_top_at_300_°C_per_s": "1.0e+12", "log10_rate_constant_per_s": {"rev-vdW-DF2": [8.2, 8.9, 9.4], "r²SCAN+rVV10": [8.1, 8.8, 9.3], "optB88-vdW": [7.3, 8.2, 8.8], "RPBE": [7.0, 7.9, 8.6], "range": [1.2, 1.0, 0.8], "range_without_RPBE": [0.9, 0.7, 0.6]}}, "backward": {"rev-vdW-DF2_zero_point_change_to_the_top_eV": -0.08, "rev-vdW-DF2_prefactor_over_the_top_at_300_°C_per_s": "4.8e+12", "log10_rate_constant_per_s": {"rev-vdW-DF2": [-2.6, 0.1, 2.0], "r²SCAN+rVV10": [-3.6, -0.7, 1.3], "optB88-vdW": [-3.9, -1.0, 1.1], "RPBE": [-6.8, -3.3, -0.9], "range": [4.2, 3.4, 2.9], "range_without_RPBE": [1.3, 1.1, 0.9]}}, "from_the_gas": {"about": "Of an ideal gas that is trapped at every collision, and then either leaves or takes this step, on 15 sites a nm².", "collisions_per_site_and_s_at_10_Pa": [8400.0, 7600.0, 7000.0], "log10_chance_per_collision": {"rev-vdW-DF2": [-2.6, -2.8, -2.9], "r²SCAN+rVV10": [-3.0, -3.2, -3.2], "optB88-vdW": [-2.4, -2.7, -2.8], "RPBE": [-13.1, -11.5, -10.3], "range": [10.7, 8.8, 7.5], "range_without_RPBE": [0.6, 0.5, 0.4]}}}, "in_rev-vdW-DF2": {"apart": {"Si3H8*": "no bond to the slab", "H*": "H to 1 Si", "SiH3SiHSiH3*": "Si to 1 Si"}, "along_the_path": {"before": {"eV_against_the_top_on_the_structures_mesh": -0.42, "parting_Si5–H7_Å": 1.5, "bonded": "no bond to the slab"}, "top": {"eV_against_the_top_on_the_structures_mesh": 0.0, "parting_Si5–H7_Å": 1.69, "bonded": "Si to 1 Si; H to 1 Si"}, "after": {"eV_against_the_top_on_the_structures_mesh": -0.95, "parting_Si5–H7_Å": 3.05, "bonded": "Si to 1 Si; H to 1 Si"}}, "at_the_top": {"bonds_to_the_slab_Å": {"Si5–Si(l)": [2.86], "H7–Si(l)": [1.78]}, "own_bonds_Å": {"Si1–H2": 1.5, "Si1–H3": 1.5, "Si1–H4": 1.5, "Si1–Si5": 2.36, "Si5–H6": 1.52, "Si5–H7": 1.69, "Si5–Si8": 2.35, "Si8–H9": 1.49, "Si8–H10": 1.5, "Si8–H11": 1.5}, "bader_charge_e": -0.27, "bader_charges_e": {"Si1": 1.91, "Si5": 0.92, "Si8": 1.93}, "work_function_eV": {"the_layer_alone": 4.54, "with_it": 4.67}, "wavenumbers_cm-1": "263i 34 47 67 87 108 110 133 176 274 385 412 429 465 504 531 566 659 784 819 846 895 904 908 911 1201 2012 2107 2123 2128 2136 2143 2150", "structure_Å": "Si1 0.00 0.00 4.96; H2 -0.23 1.41 4.50; H3 0.16 0.01 6.45; H4 1.28 -0.50 4.36; Si5 -1.87 -1.31 4.40; H6 -1.66 -2.54 5.27; H7 -2.53 -2.33 3.23; Si8 -3.71 -0.14 5.29; H9 -3.91 -0.50 6.73; H10 -3.46 1.33 5.19; H11 -4.98 -0.45 4.55; Si(l) -2.07 -0.04 1.85; Si(l) -3.21 -3.44 2.01"}}, "notes": ["Si3H8* is bound differently on the clean face (Si to 1 Co; H to 1 Co (×3); Si to 1 Co and 1 Si (×2)), so the two faces' values are of unlike states.", "Si3H8* is taken as it lands from the gas, with no full bond from its Si to the slab. A form with one may be much lower, and may be the one in which it lands on another face.", "The clean face's top is no saddle.", "The two faces' tops are bound in unlike ways, so their difference includes a change of path.", "In RPBE the reactant lies above the free molecule at this structure, so barriers and rates from that state mean little there."], "doubts": ["Some of these results are doubtful; see the notes after them."], "notes_on_the_results": {"doubts": ["In rev-vdW-DF2 2 of 4 starts of Si3H8* on the clean face didn't stay as they were. The lowest of those became SiH3SiH2SiH2* + H*, 0.19 eV above the given state, which may be short-lived.", "On PET-MAD 58 of 112 starts of Si3H8* on the clean face broke up, so it may split as it lands. Its state is only the lowest that stayed whole."]}, "run_times": ["a search for a fragment's layers with the learned potential PET-MAD (120 atoms): 4,148 s on 16 vCPUs (AMD EPYC).", "anneals by molecular dynamics, and relaxations with a learned potential, and not DFT (112 atoms): 157 s on one shared H100.", "relaxations with a learned potential, and not DFT (112 atoms): 2 s on one shared H100.", "rev-vdW-DF2 relaxation of a slab in our DFT code, 5 runs (112 atoms): 84 to 168 s each on 16 vCPUs (AMD EPYC).", "rev-vdW-DF2 single point on a slab in our DFT code, with a search for lower electronic states, 4 runs (112 to 123 atoms): 28 to 1,158 s each on 16 vCPUs (AMD EPYC, Intel Xeon).", "a search for a fragment's poses with the learned potential PET-MAD (123 atoms): 982 s on 16 vCPUs (AMD EPYC).", "a search for a step's saddles with the learned potential PET-MAD (123 atoms): 1,716 s on 16 vCPUs (AMD EPYC).", "rev-vdW-DF2 search for a saddle and its ends in our DFT code, with the learned potential PET-MAD choosing the steps (123 atoms): 748 s on 16 vCPUs (AMD EPYC).", "r²SCAN+rVV10 single point on a slab in our DFT code, with a search for lower electronic states, 2 runs (112 to 123 atoms): 271 to 381 s each on 16 vCPUs (Intel Xeon).", "optB88-vdW single point on a slab in our DFT code, with a search for lower electronic states, 2 runs (112 to 123 atoms): 52 to 184 s each on 16 vCPUs (AMD EPYC, Intel Xeon).", "RPBE single point on a slab in our DFT code, with a search for lower electronic states, 2 runs (112 to 123 atoms): 97 to 161 s each on 16 vCPUs (AMD EPYC, Intel Xeon).", "rev-vdW-DF2 force constants of an adsorbate by finite differences in our DFT code, 2 runs (123 atoms): 410 to 701 s each on 16 vCPUs (AMD EPYC)."]}